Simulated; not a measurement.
{"formula": "BaCaAuBi", "space_group": "F-43m", "property": "Pockels effect", "method": {"name": "r²SCAN perturbation theory for χ⁽²⁾, the Raman tensors and the Born charges, and r²SCAN+rVV10 finite displacements for the vibrations at Γ, in a clamped cell at 0 K and at low optical frequency", "program": "The DFT code, with our own scripts for combining those by Veithen, Gonze and Ghosez's formula", "known_error": "In our tests on three crystals whose gaps in r²SCAN are under 1.5 eV, CdSe's r was 0.9 times the measured one, GaAs's 1.4 times, and CuCl's had the wrong sign."}, "notes": ["r is in Voigt's notation, with x, y and z along a, b and c. Symmetry gives the entries that aren't listed, and all change sign in the inverted crystal.", "Each largest value is over all polarisations of the light and directions of the field. The field's sense, which isn't given, is the one that makes r positive, and its parts' signs follow that.", "A field E changes the refractive index n by −n³rE/2.", "A direction in square brackets is a lattice vector's.", "If spin–orbit coupling, which this response leaves out, makes the real gap narrower than r²SCAN's is without it, the electrons' response is probably larger, and if it closes or inverts the gap these values don't hold.", "The tests that give the known error had no compound of Bi.", "The remaining notes are on the crystal's structure and ground state.", "Without spin–orbit coupling, the gap in r²SCAN+rVV10 of a compound of Pb, Bi or Po can be far wider than the real one, as it is in PbTe and Bi₂Te₃.", "With spin–orbit coupling a gap in r²SCAN+rVV10 is usually too narrow, so it needn't be nearer the real one than the gap without."], "values": {"largest_r_pm_per_V": 2.15, "largest_n3r_pm_per_V": 226, "largest_n3r_over_the_permittivity_along_the_field_pm_per_V": 6.22, "of_the_largest_r": {"light_polarised": "along [111]", "field": "along [111]", "electrons_part_pm_per_V": 0.99, "ions_part_pm_per_V": 1.16, "clamped_permittivity_along_the_field": 36.3, "vibrations_that_give_most": [{"frequency_cm-1": 101, "part_pm_per_V": 1.19, "kinetic_energy": "51% on Ba and 42% on Bi"}]}, "r_pm_per_V": {"r41": 1.86}, "electrons_parts_pm_per_V": {"r41": 0.86}, "ions_parts_pm_per_V": {"r41": 1.0}, "refractive_index": 4.72}, "structure": {"cell": {"a": 7.942}, "sites": [["Ba", "4a", 0, 0, 0], ["Ca", "4b", 0.5, 0.5, 0.5], ["Au", "4c", 0.25, 0.25, 0.25], ["Bi", "4d", 0.75, 0.75, 0.75]], "relaxed_in": "r²SCAN+rVV10", "starting_structure": "a calculated one from the Alexandria database"}, "ground_state": {"method": "r²SCAN+rVV10", "program": "dft", "energy_above_hull_meV_per_atom": 84, "magnetic_order": "none"}, "notes_on_the_results": {"notes": ["The electrons' response keeps r²SCAN's own gap, which is about 0.9 eV on its k-mesh, though a mesh can miss the band edges. The cell is clamped, as above its acoustic resonances, so the part that a piezoelectric strain adds is left out.", "The product n³r is largest for about the same light and field as r.", "The ratio of n³r to the clamped permittivity along the field is largest for about the same light and field as r."]}, "run_times": {"this_property": ["r²SCAN DFPT Raman tensors and χ⁽²⁾ with their ground state (4 atoms, 4×4×4 k-mesh, 9×9×9 k-mesh for the density and further k-points of its own for the field's response): 9.1 min on 16 vCPUs (Intel Xeon).", "r²SCAN+rVV10 finite-difference Γ-point phonons with their ground state (4 atoms, 6×6×6 k-mesh): 56 s on 4 vCPUs (Intel Xeon).", "r²SCAN DFPT permittivity and Born charges with their ground state (4 atoms, 6×6×6 k-mesh, 10×10×10 k-mesh for the density and further k-points of its own for the field's response): 48 s on 4 vCPUs (AMD EPYC).", "Together these used 2.6 vCPU-hours."]}}